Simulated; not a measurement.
{"formula": "Co3PtTe8", "space_group": "C2/m", "property": "Bader charges", "method": {"name": "r²SCAN+rVV10, with Bader's analysis of the density", "program": "our DFT code", "known_error": "In our tests on over 100 crystals, our DFT code's and VASP's mean charges of an element differed by 0.01 e in the median, and by about 0.3 e at most, in perchlorates, where our DFT code's match a calculation with all the electrons."}, "notes": ["Sites are numbered by element in the order of the structure's list, and are given only where an element's atoms differ by 0.05 e or more.", "A Bader charge is not an oxidation state: in a salt it's usually smaller, and in an alloy it also counts how the atoms share the space.", "Our own script averages the atoms' charges, and gives any maximum of the density on a bond between two like atoms of a non-metal or metalloid to those atoms.", "Electrons between the atoms, as in an electride, count as an atom's unless the density has a maximum there.", "The values leave out spin–orbit coupling."], "structure": {"cell": {"a": 10.89, "b": 7.677, "c": 8.583, "beta": 129.21}, "sites": [["Co", "2a", 0, 0, 0], ["Co", "4f", 0.25, 0.25, 0.5], ["Pt", "2b", 0, 0.5, 0], ["Te", "4i", 0.048, 0, 0.3342], ["Te", "4i", 0.4462, 0, 0.651], ["Te", "8j", 0.2085, 0.2391, 0.1733]], "relaxed_in": "r²SCAN+rVV10", "starting_structure": "a calculated one from the Alexandria database"}, "values": {"mean_charges_e": {"Co": 0.11, "Pt": -0.49, "Te": 0.02}, "charges_of_unlike_sites_e": {"Te1": -0.07, "Te2": 0.05, "Te3": 0.05}, "mean_basin_volumes_Å3": {"Co": 12.3, "Pt": 20.6, "Te": 27.6}}, "ground_state": {"method": "r²SCAN+rVV10", "program": "our DFT code", "energy_above_hull_meV_per_atom": 19, "magnetic_order": "none"}, "run_times": {"this_property": ["Our DFT code, r²SCAN+rVV10 single point with Bader charges (12 atoms, 336 k-points): 30 s on 16 vCPUs (AMD EPYC)."]}}